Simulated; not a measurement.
{"material": "amorphous Si₅₉B₄₁ oxide", "family": "silicate glasses and oxynitrides", "design": {"base": "Si", "second": "B", "second_percent": 41, "third": null, "third_percent": 0, "fourth": null, "fourth_percent": 0, "nitrogen": 0}, "nominal_atomic_percent": {"B": 14.67, "O": 64.22, "Si": 21.11}, "method": "One cell of this glass, which learned potentials quenched from the melt and DFT then relaxed. One cell's values scatter about the glass's. Springs kept the hot anions from pairing. So fast a quench leaves more disorder than a real glass has, and the composition may really crystallise or unmix. VASP then calculated the cells in r²SCAN+rVV10 at one k-point, without spin. A cell counts as relaxed if no force is over 0.15 eV/Å. A learned potential proposes how the ions follow a strain or a field, and directions in which it slides are pinned. That can leave one cell's modulus a fifth too high. The moduli are Voigt's averages, an upper bound. Neighbours are counted within 1.32 times the cation's usual distance to its three nearest anions, and their means are over the cations. The mean bond length averages each kind of bond's median. The formation energy is from the elements' crystals and molecules, whose runs had their own cutoff and k-meshes, with no correction. The electrons' responses are plain r²SCAN's. The spectrum is of independent electrons on a finer mesh, with the empty bands raised by HSE06's shift. Tauc's line is fitted where α is 30,000 to 200,000 per cm, and no gap is given where it ends well below the cells' lowest transitions. The index is at 633 nm, from ε∞ in a finite field, with that spectrum's dispersion.", "check_against_measurements": {"summary": "Against measurements on dense films and bulk glasses of oxides and oxynitrides, this method's mean error, and its root-mean-square error in a change, were: density 1% low and 5% (45 cases); Young's modulus 18% low and 21% (29 cases); index 1% high and 3% (34 cases); dielectric constant κ 3% low and 37% (76 cases); Tauc gap 13% low and 23% (31 cases, and 1 with no value). Over amorphous materials of all sorts, they were 1% high and 2% for 50 bond lengths, and 1% high and 13% for 53 coordination numbers. No formation energy or thermal conductivity was compared.", "properties": {"density": {"bar": "met", "least_change_taken_as_resolved": "12%"}, "Young's modulus": {"bar": "missed, with an error in a change of 21% (23% among films), against a bar of 11% and 64% for predicting no change", "least_change_taken_as_resolved": "26%"}, "refractive index": {"bar": "missed, with an error in a change of 4.1% among films, against a bar of 3.5% and 19% for predicting no change", "least_change_taken_as_resolved": "7%"}, "dielectric constant κ": {"bar": "missed, with an error in a change of 37% (45% among films), against a bar of 15% and 90% for predicting no change", "least_change_taken_as_resolved": "57%"}, "Tauc gap": {"bar": "missed, with an error in a change of 23%, against a bar of 9% and 39% for predicting no change", "least_change_taken_as_resolved": "26%"}, "mean bond length": {"bar": "missed, with an error in a change of 2.7% among films, against a bar of 2% and 22% for predicting no change", "least_change_taken_as_resolved": "4%"}, "mean coordination number": {"bar": "missed, with an error in a change of 13% (15% among films), against a bar of 10% and 69% for predicting no change", "least_change_taken_as_resolved": "17%"}}}, "atoms_in_the_cell": {"B": 14, "O": 63, "Si": 21}, "density_g_per_cm3": 2.07, "youngs_modulus_gpa": 45.393, "mean_coordination": 3.6, "mean_bond_length_angstrom": 1.536, "formation_energy_ev_per_atom": -2.789, "static_dielectric_constant": 3.545, "refractive_index": 1.457, "tauc_gap_ev": 8.355, "bulk_modulus_gpa": 28.172, "shear_modulus_gpa": 18.43, "electronic_dielectric_constant": 2.101, "hse06_gap_between_levels_at_gamma_ev": 7.491, "failures": [], "structure_from_the_learned_potential": {"cubic_cell_side_angstrom": 11.216, "positions_angstrom": {"B": [[8.862, 5.612, 10.081], [4.702, 10.263, 8.611], [0.49, 8.469, 10.72], [3.273, 0.219, 6.86], [8.978, 7.389, 2.334], [5.719, 0.906, 9.332], [10.948, 5.692, 6.995], [3.968, 8.147, 9.383], [2.62, 9.843, 5.092], [7.038, 0.885, 5.404], [10.553, 10.202, 9.493], [8.728, 3.623, 8.501], [0.11, 1.402, 5.883], [0.914, 8.183, 4.456]], "O": [[7.487, 3.827, 7.965], [10.818, 3.5, 1.563], [4.075, 0.074, 7.941], [0.908, 10.744, 2.559], [11.03, 8.55, 5.201], [8.343, 5.347, 0.091], [3.06, 10.6, 4.045], [8.281, 3.138, 1.745], [6.699, 1.348, 8.497], [0.982, 4.221, 3.712], [3.143, 0.616, 1.743], [7.143, 2.072, 6.001], [10.028, 1.225, 2.524], [6.418, 4.986, 1.781], [5.317, 8.246, 1.367], [3.673, 8.817, 10.553], [2.689, 10.317, 6.352], [7.805, 7.775, 1.77], [5.079, 3.041, 7.294], [3.964, 5.079, 3.096], [10.716, 5.263, 5.709], [2.167, 3.12, 1.585], [4.884, 1.795, 9.965], [0.785, 7.478, 3.3], [2.981, 9.161, 1.835], [3.361, 3.972, 5.606], [6.71, 3.379, 10.909], [3.049, 1.482, 6.393], [9.387, 2.472, 8.175], [5.601, 10.749, 9.514], [10.016, 6.96, 1.577], [1.91, 4.98, 10.065], [3.399, 6.609, 0.586], [4.444, 8.933, 8.376], [5.986, 6.849, 3.511], [1.085, 5.602, 1.507], [0.069, 0.918, 7.157], [4.39, 4.481, 10.465], [9.119, 7.448, 3.702], [0.532, 2.698, 9.233], [0.169, 9.781, 10.506], [11.214, 0.555, 4.814], [9.301, 4.567, 9.294], [10.353, 0.334, 9.411], [6.279, 10.974, 5.802], [0.339, 7.536, 9.726], [0.517, 4.981, 7.841], [2.685, 3.517, 8.089], [0.256, 2.755, 5.769], [4.682, 2.663, 1.152], [9.026, 6.904, 9.672], [6.487, 9.398, 3.482], [3.78, 2.424, 3.568], [5.772, 4.193, 4.314], [9.825, 9.968, 3.382], [9.935, 9.256, 8.687], [10.375, 6.876, 7.392], [3.767, 6.793, 9.253], [0.927, 8.101, 0.729], [8.356, 9.263, 5.397], [7.788, 0.479, 4.31], [2.142, 8.576, 4.865], [9.708, 3.486, 3.949]], "Si": [[7.481, 4.208, 0.842], [4.14, 3.865, 4.21], [0.41, 7.022, 1.807], [10.793, 0.055, 3.321], [2.52, 10.553, 2.511], [10.203, 7.636, 8.811], [5.117, 3.102, 10.883], [3.535, 2.967, 6.869], [6.599, 2.575, 7.441], [7.212, 10.174, 4.682], [5.612, 5.331, 3.127], [9.674, 2.801, 2.465], [10.731, 1.63, 8.522], [9.602, 8.778, 4.479], [6.402, 8.08, 2.534], [11.016, 3.956, 4.795], [3.794, 8.19, 0.826], [1.002, 4.109, 2.082], [3.334, 5.711, 10.422], [3.417, 2.182, 2.006], [1.37, 4.048, 8.839]]}}, "structure_relaxed_by_dft": {"cubic_cell_side_angstrom": 11.195, "positions_angstrom": {"B": [[8.857, 5.598, 10.089], [4.708, 10.24, 8.598], [0.496, 8.466, 10.709], [3.27, 0.219, 6.853], [8.967, 7.375, 2.314], [5.713, 0.906, 9.316], [10.932, 5.691, 6.982], [3.945, 8.128, 9.357], [2.633, 9.822, 5.081], [7.037, 0.897, 5.381], [10.503, 10.194, 9.498], [8.714, 3.627, 8.478], [0.128, 1.389, 5.88], [0.927, 8.14, 4.446]], "O": [[7.469, 3.836, 7.944], [10.779, 3.483, 1.558], [4.094, 0.081, 7.921], [0.92, 10.73, 2.561], [11.018, 8.497, 5.196], [8.348, 5.322, 0.125], [3.074, 10.59, 4.04], [8.24, 3.124, 1.774], [6.688, 1.356, 8.474], [0.99, 4.197, 3.689], [3.154, 0.611, 1.725], [7.133, 2.085, 5.977], [10.003, 1.212, 2.532], [6.385, 4.98, 1.776], [5.312, 8.239, 1.337], [3.635, 8.801, 10.526], [2.695, 10.289, 6.345], [7.791, 7.759, 1.751], [5.061, 3.037, 7.264], [3.93, 5.088, 3.086], [10.723, 5.262, 5.69], [2.152, 3.097, 1.555], [4.87, 1.792, 9.943], [0.799, 7.419, 3.298], [2.984, 9.141, 1.844], [3.322, 3.977, 5.597], [6.703, 3.373, 10.885], [3.023, 1.482, 6.393], [9.372, 2.478, 8.133], [5.601, 10.724, 9.508], [10.014, 6.968, 1.556], [1.893, 4.968, 10.064], [3.4, 6.592, 0.589], [4.442, 8.912, 8.358], [5.96, 6.851, 3.497], [1.079, 5.576, 1.475], [0.087, 0.913, 7.159], [4.381, 4.471, 10.429], [9.096, 7.419, 3.688], [0.521, 2.692, 9.234], [0.141, 9.775, 10.517], [0.008, 0.54, 4.814], [9.278, 4.557, 9.288], [10.306, 0.347, 9.407], [6.266, 10.962, 5.773], [0.35, 7.539, 9.705], [0.503, 4.967, 7.835], [2.673, 3.513, 8.088], [0.279, 2.744, 5.757], [4.681, 2.673, 1.152], [9.022, 6.893, 9.682], [6.489, 9.393, 3.455], [3.746, 2.431, 3.558], [5.736, 4.192, 4.308], [9.822, 9.927, 3.38], [9.894, 9.247, 8.683], [10.351, 6.87, 7.385], [3.745, 6.774, 9.228], [0.958, 8.087, 0.73], [8.346, 9.242, 5.392], [7.802, 0.479, 4.295], [2.152, 8.56, 4.837], [9.695, 3.476, 3.955]], "Si": [[7.458, 4.194, 0.855], [4.102, 3.872, 4.202], [0.427, 7.002, 1.795], [10.778, 0.044, 3.323], [2.53, 10.538, 2.507], [10.18, 7.63, 8.805], [5.11, 3.098, 10.855], [3.512, 2.97, 6.858], [6.584, 2.583, 7.418], [7.209, 10.157, 4.667], [5.582, 5.332, 3.121], [9.642, 2.785, 2.473], [10.702, 1.628, 8.512], [9.59, 8.738, 4.477], [6.388, 8.073, 2.51], [11.013, 3.946, 4.788], [3.781, 8.179, 0.819], [0.993, 4.09, 2.058], [3.321, 5.697, 10.403], [3.413, 2.177, 1.99], [1.354, 4.041, 8.835]]}}, "run_times": ["melt and quench on the learned potential PET-MAD-S 1.6 (with VASP's single points, to correct its pressure), 2 runs (98 atoms): 6,881 to 7,261 s each on 4 vCPUs (AMD EPYC).", "r²SCAN+rVV10 relaxation in VASP, 6 runs (98 to 103 atoms): 209 to 1,478 s each on 16 vCPUs (AMD EPYC, Intel Xeon).", "r²SCAN response to a field in VASP, 4 runs (98 to 103 atoms): 693 to 1,328 s each on 16 vCPUs (AMD EPYC, Intel Xeon).", "r²SCAN response to a field in VASP (again, by damped steps, as the Born charges had missed their sum rule), 3 runs (98 to 103 atoms): 842 to 2,381 s each on 16 vCPUs (AMD EPYC, Intel Xeon).", "r²SCAN+rVV10 force constants in VASP, 4 runs (98 to 103 atoms): 321 to 613 s each on 16 vCPUs (AMD EPYC, Intel Xeon).", "r²SCAN+rVV10 elastic constants in VASP, 6 runs (98 to 103 atoms): 625 to 2,068 s each on 16 vCPUs (AMD EPYC, Intel Xeon).", "HSE06 levels in VASP, 4 runs (98 to 103 atoms): 84 to 139 s each on 16 vCPUs (AMD EPYC).", "r²SCAN optical spectrum in VASP, 4 runs (98 to 103 atoms): 345 to 473 s each on 16 vCPUs (AMD EPYC, Intel Xeon).", "melt and quench on the learned potential PET-MAD-S 1.6, 4 runs (98 to 103 atoms): 3,128 to 8,639 s each on 4 vCPUs (AMD EPYC, Intel Xeon)."]}